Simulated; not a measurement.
{"formula": "NiPt6Au", "space_group": "P4/mmm", "property": "orbital make-up of the electronic states", "method": {"name": "r²SCAN, with Löwdin's projections of the states", "program": "our DFT code", "known_error": "In our tests on 61 crystals, our DFT code and VASP agreed within 0.05 eV on a centre and 1 point on a share nine times in ten, but another choice of orbitals often changes a share by 10 to 60% of itself, and typically moves a centre by 0.1 eV, or by 0.3 for an early metal's d and 0.7 for a metal's p."}, "notes": ["Our DFT code projects the states on free atoms' orbitals, made orthogonal by Löwdin's method, and our own script averages over energy, so counts and shares are approximate.", "A shell's centre is the mean energy of the middle 80% of its filled states, over all its element's atoms, and its marks are the means around their 10% and 90% points. Its count includes its share of the bonds, so a formally empty shell has one too.", "Energies are from the Fermi level, and states are counted down to −12 eV. A shell may have gaps between its marks, so its centre is a mean and needn't be a level. Weight in a distant band can pull a mark far out, and the centre too.", "Densities of states are of both spins, and are converged to about 5%, except beside narrow peaks and in dips. Those at the Fermi level are averaged over about 0.1 eV, so beside a steep edge they take in its tail.", "The rest of the states lies in shells that aren't named, such as most elements' outer s, or in no orbital, as between the atoms. Most metals' empty p shells aren't projected on, so their neighbours' counts and shares take in part of that weight.", "These states are calculated without spin–orbit coupling, which would split Au 5d and Pt 5d.", "The remaining notes are on the crystal's structure and ground state.", "r²SCAN can give a metal moments that are too large, or that the real one lacks, and can choose the wrong order."], "structure": {"cell": {"a": 3.92, "c": 7.838}, "sites": [["Ni", "1a", 0, 0, 0], ["Pt", "1c", 0.5, 0.5, 0], ["Pt", "1d", 0.5, 0.5, 0.5], ["Pt", "4i", 0, 0.5, 0.2372], ["Au", "1b", 0, 0, 0.5]], "relaxed_in": "r²SCAN", "starting_structure": "a calculated one from the Alexandria database"}, "values": {"filled_shells": {"Ni 3d": {"electrons_per_atom": 8.7, "centre_eV": -2.1, "lower_mark_eV": -4.3, "upper_mark_eV": -0.4}, "Pt 5d": {"electrons_per_atom": 9.0, "centre_eV": -3.34, "lower_mark_eV": -6.1, "upper_mark_eV": -0.8}, "Au 5d": {"electrons_per_atom": 9.7, "centre_eV": -4.44, "lower_mark_eV": -6.4, "upper_mark_eV": -1.4}}, "states_at_the_fermi_level_per_eV_per_atom": 0.94, "mean_states_per_eV_per_atom_in_ranges_from_the_fermi_level": {"−1.5 to 0 eV": 1.36, "−0.3 to 0 eV": 1.14, "0 to 0.3 eV": 1.04, "0 to 1.5 eV": 0.55}, "shares_at_the_fermi_level_percent": {"Pt 5d": 75, "Ni 3d": 16, "Au 5d": 3, "the rest": 6}, "states_at_the_fermi_level_per_eV_per_atom_of_its_element": {"Ni 3d": 1.16, "Pt 5d": 0.94, "Au 5d": 0.23}}, "ground_state": {"method": "r²SCAN", "program": "our DFT code", "energy_above_hull_meV_per_atom": 35, "magnetic_order": "antiferromagnetic"}, "notes_on_the_results": {"notes": ["Within 1.5 eV of the Fermi level the density of states, per eV and atom and averaged over about 0.1 eV, is highest (1.68) at −0.90 eV. Within 1.5 eV of the Fermi level it is lowest (0.19) at the upper end of that range."]}, "run_times": {"this_property": ["Our DFT code, r²SCAN single point with density of states (16 atoms, 7×7×7 k-mesh, 13×13×13 k-mesh for the density of states, spin-polarised): 1.9 min on 16 vCPUs (AMD EPYC)."]}}